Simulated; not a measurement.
{"material": "amorphous SiO₂/largely crystalline HfO₂ with an oxide layer of 50% Bi and 50% Ge", "family": "dipole layers between amorphous silica and largely crystalline hafnia", "design": {"dopant": "Ge", "codopant": "Bi", "share": 50}, "added_cations_1e14_per_cm2": {"Bi": 3.63, "Ge": 3.63}, "method": "Learned potentials made this structure. NEP89 quenched the two films, and PET-MAD relaxed them, and then, with every mass set to 25 u, melted the middle of the stack at 5000 K, held it at 3200 K for 4.5 ps, cooled it to 1400 K in 9 ps and then to 100 K, and relaxed it. r²SCAN at 500 eV (PAW, Γ point, dipole correction) then relaxed it for up to 12 steps, towards 0.12 eV/Å. Atoms tagged 0 stayed where the potentials put them, and those tagged 2 moved as one body. The undoped stacks' and crystalline oxides' values were calculated beforehand in the DFT code, with the same PAW files. A threshold shift is the vacuum step of a blank, which is the same stack with a layer of HfO₂, less this stack's.", "check_against_measurements": "This method missed its check: for six elements, differences between mean shifts were 0.32 V off, where 0.25 was allowed and predicting no change gives 0.44. That supports a large change's direction, and not its size. The other quantities are unchecked. No measured shift was compared for Bi. No measured shift was compared for Ge.", "limits": "There is no silicon channel, gate metal or fixed charge, and the layer was put at the interface by hand. The potentials have no explicit long-range electrostatics. PET-MAD's energies favour large dipoles more than r²SCAN's do, so it probably exaggerates differences between layers. The slab's free faces can set its gap. The melt's height is fixed by an assumed volume for each oxide, which the added thickness mostly repeats.", "note": "This is one small glass. Its step scatters from glass to glass by 0.6 to 1.2 V, depending on the layer, so only the mean of many is a prediction. A state's shares are as the DFT code divides it among the atoms, and another division would give other shares.", "zero_of_the_shifts": "The blank only adds HfO₂ to HfO₂, which should shift nothing, yet its vacuum step lies 0.26 ± 0.05 V from that of the stack with no layer, for an unknown cause. So the zero of these shifts is unsure by about that much, and those from the blank were mostly more negative than the measured ones.", "threshold_shift_of_all_cells_V": {"mean": -0.493, "standard_error": 0.067, "cells": 128, "mean_from_the_stack_with_no_layer": -0.228}, "r2SCAN": {"vacuum_step_hafnia_less_silica_eV": -1.999, "slab_gap_eV": 3.785, "highest_filled_state_shares": {"O": 0.84, "Si": 0.0, "Hf": 0.03, "Ge": 0.01, "Bi": 0.11}, "lowest_empty_state_shares": {"O": 0.47, "Si": 0.0, "Hf": 0.09, "Ge": 0.04, "Bi": 0.4}, "threshold_shift_V": 0.44, "largest_force_left_eV_per_angstrom": 0.119, "dopants": {"Bi": {"effective_coordination_number": 4.65, "oxygen_bond_angstrom": 2.276, "share_of_its_oxygens_on_Si": 0.12, "share_of_its_oxygens_on_Hf": 0.76}, "Ge": {"effective_coordination_number": 4.18, "oxygen_bond_angstrom": 1.792, "share_of_its_oxygens_on_Si": 0.31, "share_of_its_oxygens_on_Hf": 0.5}}, "Si_O_Si_bridges": 43, "oxygens_on_one_Si": 10, "O_O_bonds": 0}, "structure_from_the_learned_potentials": {"cell_angstrom": [10.5, 10.5, 29.0], "elements": "O O Si O O O O Si Si O O Si O O O Si O O Si Si Si O O Si O O O Si O O Si Si O O O O O Si Si O O O Si Si O O Si O O Si O O O O O O O O O Si O Si Si O O O O Si Si O O Si O Hf O Hf O Hf Hf O O Hf Hf O O O O Hf O O O O O O O Hf O Hf O Hf O Hf O O Hf O O Hf O O O Hf O Hf O O O O O Hf O O O Hf O O O O Hf Hf O Hf Hf Hf O O O Hf O O O O O Hf O O O Ge O Ge Bi Ge Bi O O O O O O O Bi O O O Bi Ge", "tags": "0111010001010011100100100000110011000100101011101110101000011010111101111122111211212222112221121111121221112222222211111211121212211212222112221111111111111111111111", "positions_angstrom": [[2.293, 9.936, 7.065], [7.76, 0.51, 9.94], [3.934, 6.712, 11.124], [2.781, 5.764, 10.439], [10.026, 10.475, 7.27], [9.37, 7.261, 11.996], [7.614, 9.796, 5.961], [3.198, 8.731, 6.47], [0.568, 2.601, 8.538], [4.254, 1.662, 12.855], [9.346, 1.275, 5.173], [3.906, 9.751, 11.076], [1.461, 1.271, 8.546], [9.196, 4.045, 5.304], [5.869, 3.445, 12.086], [6.539, 5.816, 9.609], [1.588, 0.86, 13.774], [6.15, 9.936, 8.117], [1.002, 10.329, 7.964], [7.308, 3.76, 11.415], [3.392, 6.002, 7.347], [3.493, 7.612, 7.623], [3.376, 4.038, 13.08], [0.441, 7.893, 5.67], [5.853, 1.203, 6.155], [0.282, 7.858, 7.312], [1.754, 5.787, 7.413], [6.083, 5.442, 6.612], [7.576, 6.845, 10.297], [5.092, 0.131, 10.384], [0.398, 6.431, 8.122], [9.341, 2.633, 6.094], [7.079, 4.294, 9.874], [3.697, 3.241, 10.6], [2.081, 8.043, 5.398], [0.166, 2.857, 6.996], [4.703, 9.292, 5.989], [2.957, 4.337, 9.653], [6.062, 10.117, 6.5], [10.09, 9.16, 5.089], [1.056, 6.022, 12.379], [6.029, 2.026, 8.616], [0.17, 7.538, 16.45], [9.2, 10.286, 5.865], [0.797, 9.425, 9.271], [1.494, 3.765, 9.206], [0.939, 9.926, 10.797], [9.614, 5.577, 7.526], [10.19, 0.444, 11.128], [4.284, 3.115, 12.132], [9.727, 2.356, 9.405], [6.267, 6.156, 8.055], [3.856, 6.689, 12.747], [4.55, 5.86, 6.145], [2.461, 0.042, 10.96], [10.116, 6.56, 5.158], [7.469, 5.895, 5.839], [5.995, 3.833, 6.616], [8.076, 2.392, 7.073], [6.253, 0.539, 9.309], [3.875, 8.23, 10.525], [9.087, 5.544, 5.95], [9.006, 1.411, 10.508], [3.85, 4.76, 8.316], [0.982, 8.527, 11.604], [7.982, 5.004, 12.203], [5.247, 5.977, 10.561], [0.336, 7.044, 11.363], [6.465, 2.39, 7.098], [8.284, 2.465, 11.52], [0.304, 6.614, 9.74], [7.919, 6.609, 11.889], [7.031, 1.856, 19.647], [8.322, 0.203, 19.673], [4.692, 0.638, 21.902], [8.184, 1.9, 23.481], [4.048, 9.583, 12.703], [1.239, 8.87, 19.528], [0.322, 4.261, 16.8], [6.43, 3.051, 23.909], [9.624, 1.898, 19.901], [8.218, 6.926, 19.878], [9.93, 4.485, 22.378], [10.082, 9.844, 20.333], [4.691, 5.887, 21.896], [9.937, 0.609, 23.855], [1.181, 0.643, 21.897], [4.686, 7.147, 23.478], [5.167, 2.788, 18.064], [8.63, 3.444, 17.692], [9.94, 8.3, 23.908], [8.187, 8.616, 22.094], [4.689, 8.614, 22.089], [6.347, 10.056, 20.224], [3.192, 2.106, 19.728], [4.685, 1.9, 23.481], [1.134, 3.422, 18.644], [4.359, 6.342, 19.811], [8.376, 0.498, 17.552], [2.333, 5.51, 13.791], [1.052, 8.13, 17.673], [1.182, 1.9, 23.479], [9.672, 8.688, 15.877], [1.181, 3.367, 22.088], [1.183, 7.15, 23.474], [2.754, 9.918, 20.323], [2.501, 7.197, 19.921], [1.114, 5.642, 19.763], [6.441, 0.609, 23.852], [4.684, 3.361, 22.086], [2.933, 5.858, 23.84], [9.937, 9.737, 22.381], [8.18, 5.893, 21.897], [2.932, 4.48, 22.375], [8.181, 3.366, 22.09], [1.176, 5.891, 21.894], [2.893, 2.353, 16.68], [2.99, 4.712, 20.217], [6.543, 4.364, 20.366], [6.567, 4.571, 17.247], [6.129, 7.23, 19.966], [2.934, 8.298, 23.906], [4.903, 0.221, 18.027], [3.29, 3.611, 18.34], [9.86, 4.654, 20.307], [6.435, 5.858, 23.854], [1.25, 4.489, 15.157], [6.434, 8.299, 23.911], [5.095, 1.226, 19.755], [6.44, 9.733, 22.383], [8.192, 0.642, 21.899], [1.149, 1.508, 19.855], [8.239, 3.522, 19.714], [6.433, 4.484, 22.38], [9.994, 6.105, 16.792], [9.932, 3.051, 23.908], [2.934, 0.608, 23.848], [8.186, 7.147, 23.482], [2.933, 3.049, 23.906], [7.813, 5.583, 18.533], [10.308, 7.186, 19.845], [1.186, 8.617, 22.084], [9.931, 5.859, 23.85], [2.937, 9.733, 22.381], [2.036, 5.444, 17.697], [4.744, 5.177, 18.219], [6.798, 9.024, 16.068], [8.339, 9.799, 16.094], [10.228, 2.426, 16.075], [3.248, 0.405, 13.543], [1.417, 0.787, 15.946], [2.813, 6.77, 16.679], [5.915, 8.744, 18.164], [1.499, 7.265, 15.469], [3.903, 7.655, 17.707], [3.686, 5.995, 15.37], [8.15, 8.688, 18.888], [1.124, 0.248, 18.431], [6.903, 7.3, 12.921], [3.558, 10.494, 15.261], [5.54, 7.274, 14.501], [6.985, 2.896, 15.993], [6.461, 5.821, 15.822], [8.479, 0.717, 15.099], [4.937, 1.477, 16.244], [8.496, 2.042, 16.403]]}, "structure_after_r2SCAN": {"cell_angstrom": [10.5, 10.5, 29.0], "elements": "O O Si O O O O Si Si O O Si O O O Si O O Si Si Si O O Si O O O Si O O Si Si O O O O O Si Si O O O Si Si O O Si O O Si O O O O O O O O O Si O Si Si O O O O Si Si O O Si O Hf O Hf O Hf Hf O O Hf Hf O O O O Hf O O O O O O O Hf O Hf O Hf O Hf O O Hf O O Hf O O O Hf O Hf O O O O O Hf O O O Hf O O O O Hf Hf O Hf Hf Hf O O O Hf O O O O O Hf O O O Ge O Ge Bi Ge Bi O O O O O O O Bi O O O Bi Ge", "tags": "0111010001010011100100100000110011000100101011101110101000011010111101111122111211212222112221121111121221112222222211111211121212211212222112221111111111111111111111", "positions_angstrom": [[2.293, 9.936, 7.065], [7.76, 0.557, 9.964], [3.977, 6.808, 10.981], [2.813, 5.846, 10.36], [10.026, 10.475, 7.27], [9.403, 7.343, 11.982], [7.614, 9.796, 5.961], [3.198, 8.731, 6.47], [0.568, 2.601, 8.538], [4.257, 1.77, 12.839], [9.346, 1.275, 5.173], [3.9, 9.817, 10.998], [1.461, 1.271, 8.546], [9.196, 4.045, 5.304], [5.923, 3.498, 12.089], [6.604, 5.837, 9.585], [1.502, 1.013, 13.428], [6.15, 9.936, 8.117], [1.002, 10.329, 7.964], [7.358, 3.835, 11.43], [3.392, 6.002, 7.347], [3.493, 7.612, 7.623], [3.525, 4.191, 13.156], [0.441, 7.893, 5.67], [5.853, 1.203, 6.155], [0.282, 7.858, 7.312], [1.754, 5.787, 7.413], [6.083, 5.442, 6.612], [7.671, 6.87, 10.206], [5.111, 0.193, 10.379], [0.398, 6.431, 8.122], [9.341, 2.633, 6.094], [7.125, 4.32, 9.876], [3.693, 3.342, 10.646], [2.081, 8.043, 5.398], [0.166, 2.857, 6.996], [4.703, 9.292, 5.989], [2.946, 4.374, 9.644], [6.062, 10.117, 6.5], [10.09, 9.16, 5.089], [1.097, 6.064, 12.285], [6.029, 2.026, 8.616], [0.136, 8.154, 15.992], [9.2, 10.286, 5.865], [0.789, 9.437, 9.272], [1.496, 3.767, 9.215], [0.938, 9.978, 10.783], [9.614, 5.577, 7.526], [10.181, 0.472, 11.122], [4.334, 3.234, 12.145], [9.726, 2.377, 9.399], [6.267, 6.156, 8.055], [3.906, 6.866, 12.6], [4.55, 5.86, 6.145], [2.464, 0.108, 10.883], [10.116, 6.56, 5.158], [7.469, 5.895, 5.839], [5.995, 3.833, 6.616], [8.076, 2.392, 7.073], [6.273, 0.554, 9.3], [3.899, 8.321, 10.394], [9.087, 5.544, 5.95], [9.008, 1.459, 10.521], [3.85, 4.76, 8.316], [1.027, 8.582, 11.593], [7.966, 5.128, 12.205], [5.307, 6.052, 10.518], [0.356, 7.111, 11.326], [6.465, 2.39, 7.098], [8.341, 2.546, 11.539], [0.303, 6.644, 9.728], [7.945, 6.724, 11.818], [6.951, 2.532, 19.187], [8.233, 0.878, 19.241], [4.598, 1.361, 21.49], [8.09, 2.623, 23.068], [4.006, 9.674, 12.637], [1.135, 9.523, 19.093], [0.081, 4.853, 16.513], [6.336, 3.774, 23.497], [9.543, 2.556, 19.477], [8.108, 7.581, 19.457], [9.836, 5.208, 21.966], [10.023, 10.565, 19.911], [4.598, 6.611, 21.484], [9.843, 1.332, 23.443], [1.087, 1.366, 21.485], [4.592, 7.87, 23.066], [5.039, 3.392, 17.626], [8.49, 4.075, 17.284], [9.846, 9.024, 23.496], [8.094, 9.339, 21.682], [4.595, 9.338, 21.677], [6.273, 10.743, 19.827], [3.096, 2.769, 19.32], [4.591, 2.623, 23.069], [1.028, 3.94, 18.181], [4.254, 7.015, 19.355], [8.27, 1.131, 17.109], [2.436, 5.731, 13.672], [1.098, 8.668, 17.233], [1.088, 2.623, 23.067], [9.723, 9.42, 15.516], [1.087, 4.09, 21.676], [1.09, 7.874, 23.062], [2.572, 10.678, 19.897], [2.395, 7.907, 19.575], [1.024, 6.365, 19.382], [6.347, 1.332, 23.44], [4.59, 4.085, 21.674], [2.84, 6.581, 23.428], [9.843, 10.46, 21.969], [8.086, 6.616, 21.485], [2.839, 5.204, 21.963], [8.088, 4.089, 21.678], [1.082, 6.614, 21.482], [2.832, 2.882, 16.284], [2.872, 5.392, 19.814], [6.468, 5.042, 19.949], [6.454, 5.13, 16.908], [6.032, 7.899, 19.536], [2.84, 9.021, 23.494], [4.822, 0.827, 17.655], [3.155, 4.236, 17.91], [9.787, 5.346, 19.882], [6.341, 6.581, 23.442], [1.267, 4.899, 15.044], [6.34, 9.022, 23.499], [5.014, 1.905, 19.318], [6.346, 10.456, 21.971], [8.098, 1.365, 21.487], [1.077, 2.089, 19.415], [8.17, 4.178, 19.32], [6.339, 5.208, 21.968], [9.887, 6.769, 16.337], [9.838, 3.775, 23.496], [2.84, 1.332, 23.436], [8.092, 7.871, 23.07], [2.839, 3.772, 23.494], [7.749, 6.232, 18.124], [10.209, 7.904, 19.435], [1.093, 9.34, 21.672], [9.837, 6.582, 23.438], [2.844, 10.456, 21.969], [1.884, 6.096, 17.408], [4.637, 5.763, 17.855], [6.798, 9.544, 15.628], [8.28, 10.414, 15.659], [10.029, 3.08, 15.611], [3.153, 0.524, 13.392], [1.257, 1.404, 15.595], [2.664, 7.429, 16.398], [5.86, 9.377, 17.709], [1.458, 7.824, 15.037], [3.835, 8.227, 17.452], [3.618, 6.518, 15.226], [8.072, 9.356, 18.479], [0.998, 0.842, 17.94], [6.89, 7.544, 12.699], [3.381, 10.836, 15.154], [5.468, 7.761, 14.185], [6.825, 3.496, 15.597], [6.395, 6.357, 15.488], [8.312, 1.317, 14.64], [4.774, 2.013, 15.812], [8.334, 2.651, 15.926]]}, "run_times": ["melt and quench of 2 cells with the learned potential PET-MAD, 64 runs (166 atoms): 2,166 to 7,622 s each on 4 vCPUs (AMD EPYC, Intel Xeon).", "r²SCAN relaxation, 128 runs (166 atoms): 136 to 1,329 s each on 16 vCPUs (AMD EPYC, Intel Xeon).", "HSE06 single point, 4 runs (166 atoms): 404 to 640 s each on 16 vCPUs (AMD EPYC, Intel Xeon)."]}